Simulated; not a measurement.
{"what": "The passage of one Re atom through monolayer h-BN with a divacancy.", "series": ["Metals through monolayer h-BN with a divacancy (the metal changes)", "Re through openings in monolayer h-BN (the opening changes)", "Re through sheets with a divacancy (the sheet changes)"], "method": "Plane-wave PAW DFT in our DFT code, with a smooth cutoff about 510 eV, Gaussian smearing of 0.01 eV, a dipole correction and a search for lower electronic states at each minimum and top. Structures, and every value that names no other method, are from r²SCAN+rVV10 on Γ alone, at its own lattice constant. The values of HSE06+rVV10, rev-vdW-DF2, RPBE are single points at those structures, and not their own minima or saddles. HSE06's rVV10 has our DFT code's own fitted damping. RPBE has no dispersion. The periodic cell is neutral, with one guest, and the sheet free-standing, with no substrate, metal film or field. Energies are static, with no zero-point or thermal terms, and with collinear spin and no spin–orbit coupling.", "search": "The learned potential PET-MAD-S 1.6 proposed the structures: it dropped the atom on up to ten spots of each face (or of one, where they're alike) and put it at 16 random places in the sheet, all within 2.5 Å of the defect's middle, and relaxed 1 way through, of which 1 had its minima relaxed in DFT. The minima and tops given here were then relaxed in r²SCAN+rVV10, with every atom free and the cell fixed, the tops by a climbing elastic band. The atom was also dropped into the widest channel in r²SCAN+rVV10 itself. The path is the lowest over all those hops, which may be joined through copies by symmetry. Hops that looked far lower than the highest weren't climbed. No path was tried on which the atom stays behind in place of one of the sheet's, so a lower route may exist.", "lab_check": "The barriers are unchecked, as we found no measured one for a metal's passage through a known opening. Against related measurements, mostly on supported sheets or bulk crystals, r²SCAN+rVV10 missed two of our marks. Taking a top under the free atom's energy plus 0.3 eV as passable, it gave 4 of 5 reported outcomes (3 of them inferred with DFT's help), but not the only one that was blocked, Au at bilayer silica. For K on graphene it gave a binding 46% (0.46 eV) stronger, and a height just over 7% lower, than those on graphite, against marks of 25% and 7%. It met our marks on 6 bond lengths in graphene's holes (1.2% off on average; 4 are EXAFS fits of N-doped carbon powders) and on adatoms' sites and magnetism (5 of 6 right, but not Co's site).", "known_errors": "The search can miss a lower path or minimum. A second one, with other random starts and twice the effort, moved 5 of 58 random cases' barriers by over 0.1 eV: one down by 0.4 eV (53%), and four up by 8 to 14%. Another learned potential led DFT to a barrier over 0.1 eV lower in 2 of 27 (by 4 to 5%), and to such a deeper minimum in 1 of 28 (by 7% of its binding). Cells about twice as large moved 10 barriers by 0.05 eV on average (1.5% of their mean, but 45% of the smallest), and their binding energies by up to 7%, though the cases that depend most on the k-mesh weren't among them. In 4 cases VASP, on the same structures, differed by up to 0.02 eV in the barrier (at most 8%) and up to 0.13 eV in the binding energy (29% of that one).", "definitions": "A minimum counts if the guest has pulled none of the sheet's atoms from its place and lies within 3.3 Å of the defect's axis, or else only where no other was found. A landing is the lowest such one that an atom dropped from that side relaxed into, which can lie within the sheet, or at which the proposed paths stopped at over 0.5 Å from the middle on that side, if the way from there has the same top. A barrier is the path's top over that landing, so it leaves out the energy to get away again afterwards. The binding energy is the free atom's and the empty sheet's, less that of the deepest minimum that counts, which needn't lie on the path. A height is over the sheet's middle plane, as that lies about the atom. The solid metal is hcp Re.", "empty_sheet": {"cell": "B35N35", "unstrained_lattice_constant_A": 2.499, "faces_are_alike": true, "widest_straight_channel_radius_to_the_nuclei_A": 1.9, "buckling_A": 0.02, "cell_moment_muB": {"r²SCAN+rVV10": 0.0, "HSE06+rVV10": 0.0, "rev-vdW-DF2": 0.0, "RPBE": 0.0}, "highest_filled_and_lowest_empty_level_from_the_upper_vacuum_eV": {"r²SCAN+rVV10": [-6.04, -4.43], "HSE06+rVV10": [-6.59, -4.02]}, "about": "This is the lowest form that was found from starts near the plain cut. One whose atoms have hopped to other sites could be lower.", "largest_move_as_the_opening_relaxed_A": 0.24}, "free_atom_moment_muB": {"r²SCAN+rVV10": 5.0, "HSE06+rVV10": 5.0, "rev-vdW-DF2": 5.0, "RPBE": 5.0}, "outcome": "In r²SCAN+rVV10 the cell's moment is 1 μB at the upper landing and 3 at the top, so the barrier assumes that the spin changes freely on the way. In r²SCAN+rVV10 the opening holds the atom 8.5 eV more tightly than the perfect sheet does, so getting away costs more than passing.", "energies": {"barrier_from_above_eV": {"r²SCAN+rVV10": 0.9, "HSE06+rVV10": 0.75, "rev-vdW-DF2": 1.14, "RPBE": 1.04}, "binding_energy_eV": {"r²SCAN+rVV10": 8.73, "HSE06+rVV10": 8.63, "rev-vdW-DF2": 8.71, "RPBE": 7.68}, "top_over_the_free_atom_eV": {"r²SCAN+rVV10": -7.83, "HSE06+rVV10": -7.88, "rev-vdW-DF2": -7.56, "RPBE": -6.64}, "deepest_minimum_over_the_solid_metal_eV": {"r²SCAN+rVV10": -0.77}, "top_over_the_solid_metal_eV": {"r²SCAN+rVV10": 0.13}, "deepest_minimum_over_an_adatom_on_the_perfect_sheet_eV": {"r²SCAN+rVV10": -8.5, "HSE06+rVV10": -8.41, "rev-vdW-DF2": -8.52, "RPBE": -7.85}, "top_over_an_adatom_on_the_perfect_sheet_eV": {"r²SCAN+rVV10": -7.61, "HSE06+rVV10": -7.66, "rev-vdW-DF2": -7.38, "RPBE": -6.8}}, "agreement": {"barrier_from_above": "The 4 functionals span 0.39 eV (43% of r²SCAN+rVV10's value), and agree on the sign.", "binding_energy": "The 4 functionals span 1.05 eV (12% of r²SCAN+rVV10's value), and agree on the sign.", "top_over_the_free_atom": "The 4 functionals span 1.24 eV (16% of r²SCAN+rVV10's value), and agree on the sign."}, "rates": {"about": "log₁₀ of the passages a second of an atom at the upper landing, by Arrhenius's law with an assumed, and not calculated, attempt frequency of 10¹³ per second. It leaves out getting away on the far side, and the atom's leaving by easier ways.", "at_100_C": {"r²SCAN+rVV10": 0.8, "HSE06+rVV10": 2.9, "rev-vdW-DF2": -2.4, "RPBE": -1.0, "spread_in_decades": 5.3}, "at_400_C": {"r²SCAN+rVV10": 6.3, "HSE06+rVV10": 7.4, "rev-vdW-DF2": 4.5, "RPBE": 5.2, "spread_in_decades": 2.9}}, "landing_from_above": {"height_A": 0.89, "nearest_neighbours_A": {"N": [1.96, 1.96], "B": [2.18, 2.18]}, "guest_hirshfeld_moment_muB": 1.0, "guest_bader_charge_e": 0.86, "largest_move_of_a_sheet_atom_A": 0.38, "cell_moment_muB": {"r²SCAN+rVV10": 1.0, "HSE06+rVV10": 1.0, "rev-vdW-DF2": 1.0, "RPBE": 1.0}, "highest_filled_and_lowest_empty_level_from_the_upper_vacuum_eV": {"r²SCAN+rVV10": [-4.53, -3.31], "HSE06+rVV10": [-5.05, -3.02]}}, "top_of_the_path": {"height_A": -0.23, "nearest_neighbours_A": {"N": [1.96, 2.02, 2.33], "B": [2.0, 2.23, 2.42]}, "guest_hirshfeld_moment_muB": 2.37, "guest_bader_charge_e": 1.07, "largest_move_of_a_sheet_atom_A": 0.93, "cell_moment_muB": {"r²SCAN+rVV10": 3.0, "HSE06+rVV10": 3.0, "rev-vdW-DF2": 3.0, "RPBE": 3.0}, "highest_filled_and_lowest_empty_level_from_the_upper_vacuum_eV": {"r²SCAN+rVV10": [-4.95, -3.58], "HSE06+rVV10": [-5.61, -3.25]}, "energy_of_bending_the_sheet_alone_eV": 1.77}, "path": {"about": "From above to below, in r²SCAN+rVV10. Energies count from the landing from above, and the images' include the smearing's entropy.", "steps": [{"minimum_eV": 0.0, "height_A": 0.89, "nearest_neighbours_A": {"N": [1.96, 1.96], "B": [2.18, 2.18]}}, {"hop": "climbed", "top_eV": 0.9, "images_height_A": [0.89, 0.64, -0.23, -0.87, -0.89], "images_eV": [0.0, -0.05, 0.9, 0.0, 0.0], "images_cell_moment_muB": [1.0, 1.0, 3.0, 1.0, 1.0]}, {"minimum_eV": 0.0, "height_A": -0.89, "nearest_neighbours_A": {"N": [1.96, 1.96], "B": [2.18, 2.18]}}], "crosses_this_far_from_the_axis_A": 0.3}, "structures": {"about": "Cartesian positions in Å, from r²SCAN+rVV10, of the guest and of 24 of the sheet's atoms about its way.", "cell": [[14.996, 0.0, 0.0], [-7.498, 12.987, 0.0], [0.0, 0.0, 14.0]], "empty": ["B -1.95 2.53 0.00", "N -0.71 1.88 0.00", "N -1.90 3.98 0.00", "B 1.90 -3.95 0.00", "B 0.79 -1.63 0.00", "N 1.93 -2.51 0.00", "B 1.81 0.13 0.00", "N 3.14 -0.41 0.00", "B 0.60 2.41 0.00", "N 1.81 1.63 0.00", "B -0.63 4.66 0.00", "N 0.61 3.90 0.00", "B 3.19 -1.84 0.00", "B 4.37 0.33 0.00", "B 3.07 2.43 0.00", "N 4.35 1.77 0.00", "N -4.39 -0.34 0.00", "N -3.07 -2.48 0.00", "B -3.17 0.42 0.00", "N -1.98 -0.32 -0.01", "N -3.20 1.85 0.00", "B -0.57 -3.87 0.00", "B -1.79 -1.72 0.00", "N -0.51 -2.38 0.00"], "landing_from_above": ["Re -0.17 0.10 1.06", "B -1.83 2.51 0.15", "N -0.54 1.86 0.27", "N -1.85 3.96 0.03", "B 1.85 -3.95 0.03", "B 0.56 -1.79 0.26", "N 1.82 -2.50 0.11", "B 1.83 0.42 0.26", "N 3.07 -0.33 0.11", "B 0.67 2.59 0.12", "N 1.91 1.85 0.14", "B -0.62 4.71 -0.03", "N 0.65 4.01 -0.03", "B 3.08 -1.78 0.09", "B 4.35 0.37 0.03", "B 3.16 2.56 0.02", "N 4.39 1.81 0.00", "N -4.36 -0.38 0.04", "N -3.15 -2.57 -0.02", "B -3.09 0.33 0.15", "N -1.88 -0.46 0.27", "N -3.08 1.78 0.15", "B -0.63 -4.01 0.02", "B -1.91 -1.87 0.12", "N -0.65 -2.58 0.14"], "top_of_the_path": ["Re 0.03 0.30 -0.47", "B -1.92 2.63 -0.51", "N -0.68 2.07 -0.91", "N -1.90 4.04 -0.22", "B 1.86 -3.97 0.18", "B 0.56 -1.82 -0.03", "N 1.85 -2.52 0.10", "B 2.00 0.31 -0.12", "N 3.19 -0.38 0.06", "B 0.57 2.66 -0.54", "N 1.83 1.78 -0.39", "B -0.65 4.74 -0.15", "N 0.62 4.04 -0.24", "B 3.11 -1.83 0.11", "B 4.42 0.35 0.00", "B 3.11 2.51 -0.20", "N 4.36 1.79 -0.09", "N -4.33 -0.37 -0.08", "N -3.13 -2.56 0.09", "B -3.05 0.34 -0.23", "N -1.82 -0.44 -0.20", "N -3.10 1.81 -0.33", "B -0.64 -4.02 0.19", "B -1.88 -1.86 0.01", "N -0.64 -2.60 0.10"]}, "run_times": ["relaxation with r²SCAN+rVV10 in our DFT code (2 atoms): 4 s on 8 vCPUs (AMD EPYC).", "starting structures, relaxed by the learned potential PET-MAD-S 1.6 (70 atoms): 67 s on 4 vCPUs (AMD EPYC).", "r²SCAN+rVV10 relaxations in our DFT code, with searches for lower electronic states, 22 runs (70 to 71 atoms): 45 to 311 s each on 16 vCPUs (AMD EPYC).", "a search for resting places and paths, by the learned potential PET-MAD-S 1.6 (71 atoms): 143 s on 8 vCPUs (Intel Xeon).", "r²SCAN+rVV10 climbing elastic band in our DFT code, with a search for lower electronic states at its top, 3 runs (71 atoms): 582 to 791 s each on 16 vCPUs (AMD EPYC).", "single points in our DFT code, with searches for lower electronic states, by r²SCAN+rVV10, rev-vdW-DF2, RPBE, 4 runs (1 to 71 atoms): 37 to 190 s each on 16 vCPUs (AMD EPYC).", "HSE06+rVV10 single point in our DFT code, started from r²SCAN+rVV10's, with searches for lower electronic states, 4 runs (1 to 71 atoms): 15 to 25 s each on one H200.", "single points in our DFT code, with searches for lower electronic states, by r²SCAN+rVV10 (70 atoms): 96 s on 16 vCPUs (AMD EPYC).", "r²SCAN+rVV10 relaxation of the solid metal in our DFT code (2 atoms): 11 s on 8 vCPUs (AMD EPYC)."]}